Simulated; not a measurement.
{"formula": "TmAs", "space_group": "Fm-3m", "property": "relaxed structure and ground state", "method": {"name": "PBE+D3", "program": "our DFT code", "in_general": "The crystal is relaxed with density functional theory in our DFT code, a plane-wave PAW code, using PBE+D3, with spin. That is PBE, a GGA functional, with the D3(BJ) correction for dispersion forces. DFT starts from a learned potential's guess (PET-MAD or PET-OMat) where that lies near the starting structure, and from the starting structure too where the guess goes far. A few collinear magnetic orders are tried wherever a moment survives, and the relaxation keeps the starting symmetry unless such an order lowers it. All this is at 0 K, for perfectly ordered crystals, without zero-point energy, spin–orbit coupling or a Hubbard U.", "caveats": ["Holding 4f in the core can leave false steps in formation energy against La and Lu, which keep it in the valence. We haven't measured them in PBE+D3. A frozen 4f shell overstates the lanthanides' contraction. In our r²SCAN tests against measured cells, insulators' volumes were typically 2% too large with Pr or Nd and 1 to 2% too small with Dy to Tm, against 0.5% too large with Y, La or Lu.", "Our PAW files hold the 4f electrons of Tm in the core, as those of a trivalent ion, so its 4f moments and levels are left out unless a method treats that shell by name."]}, "notes": ["Tm is calculated as trivalent, with its 4f electrons held in the core, so their moment and levels are left out. Its PAW file is pslibrary's, regenerated by Quantum ESPRESSO 7.5's atomic code with an added f projector that was set by agreement with VASP.", "Holding 4f in the core can leave false steps in formation energy against La and Lu, which keep it in the valence. We haven't measured them in PBE+D3. A frozen 4f shell overstates the lanthanides' contraction. In our r²SCAN tests against measured cells, insulators' volumes were typically 2% too large with Pr or Nd and 1 to 2% too small with Dy to Tm, against 0.5% too large with Y, La or Lu."], "structure": {"cell": {"a": 5.669}, "sites": [["Tm", "4a", 0, 0, 0], ["As", "4b", 0.5, 0.5, 0.5]], "relaxed_in": "PBE+D3", "starting_structure": "a measured one from the Crystallography Open Database", "before_relaxation": {"space_group": "Fm-3m", "cell": {"a": 5.711}, "sites": [["Tm", "4a", 0, 0, 0], ["As", "4b", 0.5, 0.5, 0.5]]}}, "values": {"volume_Å3_per_atom": 22.77, "density_g_per_cm3": 8.89, "formation_energy_eV_per_atom": -1.547, "band_gap_eV": 0.0, "magnetic_order_without_4f_moments": "none"}, "measured": ["Measured at an unlisted temperature: a = 5.711 Å (Wyckoff, Crystal Structures, volume 1, 1963; COD 9008750). The relaxed volume is 2.2% smaller."], "notes_on_the_results": {"notes": ["Relaxed TmAs: space group Fm-3m, 2 atoms in the primitive cell, 22.77 Å³ per atom, 8.89 g/cm³", "Neighbours: Tm has 6 As at 2.83 Å [TmAs₆ octahedron]. As has 6 Tm at 2.83 Å.", "Formation energy: −1.547 eV per atom, from hcp Tm (space group P6_3/mmc) and grey As (space group R-3m).", "Magnetism: no moments. No lower state came from starting with parallel spins. Tm's 4f moment is left out, since its 4f electrons are held in the core.", "Band gap (PBE+D3): none, so it is a metal. Its electrons could fill whole bands, but these overlap the next by at least 1.14 eV. The density of states at the Fermi level, averaged over about 0.1 eV, is 0.11 per eV per atom."]}, "run_times": {"this_calculation": ["Our DFT code, PBE+D3 single point, 4 runs (2 atoms): from 1 s (6×6×6 k-mesh, spin-polarised) to 2 s (11×11×11 k-mesh, light settings) on 4 vCPUs, summing to 6 s.", "Our DFT code, PBE+D3 relaxation, 2 runs (2 atoms): 3 s (17×17×17 k-mesh, 2 steps) and 7 s (2,000 k-points, 7 steps) on 4 vCPUs (AMD EPYC).", "Our DFT code, PBE+D3 single point with band energies (2 atoms, 1,024 k-points, bands at 145 k-points): 5 s on 4 vCPUs (Intel Xeon).", "s-dftd3, D3 dispersion energies at several volumes (2 atoms): 1 s on 4 vCPUs (AMD EPYC).", "Together these used 88 vCPU-seconds."]}}